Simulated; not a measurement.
{"compound": "In2(C6H14NO)2(Me)4", "formula": "C16H40In2N2O2", "g_per_mol": 522.1, "ligands_with_charges_guessed_from_their_bond_lengths": {"C6H14NO": "CNCC(C)(C)C[O-], bound by 1 N and 1 O to 2 metal atoms in the start", "Me": "[CH3-], bound by 1 C in the start"}, "crystal": "This packing is hypothetical. The start is the measured structure of Al2(C6H14NO)2(Me)4 (at 120 K, Willner et al., 2008, doi:10.1039/b811792f; COD 7004765), with its Al replaced by In. A real crystal of the compound, if there is one, may pack or join in another way, which would probably make it less volatile. As it's used here, it's in P2_1/c and is made of molecules, with 2 C16H40In2N2O2 in a primitive cell.", "method": "Plane-wave PAW DFT in VASP 6.6.1, at 520 eV, without spin–orbit coupling. rev-vdW-DF2 relaxed the crystal, with its cell and in its starting symmetry unless a mode at Γ proved clearly unstable, and the free molecule. r²SCAN-D4, r²SCAN+rVV10 and, in all but the dearest crystals, PBE0-D4 are single points on those structures. The compound is taken to stay this crystal and to evaporate whole: melting, other crystal forms, the loss of a ligand and decomposition weren't calculated, so a value doesn't show that it can be sublimed. Each molecule is in a cube that keeps it over 9 Å from its images, with a dipole correction. The crystal's k-mesh is 2×2×2 for its energies, in a primitive cell of 8.2×11.7×12.3 Å, and repeats over at least 10.5 Å for its relaxation. PBE0's exact exchange is cut off at 7 Å in both phases. No other size of molecule was tried in the vapour. Its vibrations weren't calculated, so it has no vapour pressure, and the crystal's stability is untested.", "known_errors": ["In a check against measurements, rev-vdW-DF2 met our marks for enthalpies and temperatures, but missed our mark for changes between like compounds. They're mostly halides, carbonyls, cyclopentadienyls and β-diketonates, with no amide or alkoxide. Some vibrations, single points and gases' shapes were redone after its first scores.", "On 69 measured crystals the enthalpy's mean error was 13% in rev-vdW-DF2, 13% in r²SCAN-D4, 19% in r²SCAN+rVV10 and 11% in PBE0-D4, with biases of +8%, +3%, +17% and +3%. Part of that is the measurements', as two of one compound differ by 13% on average, in the 39 that have several. In rev-vdW-DF2 the change between 92 like pairs was off by 14 kJ/mol (81% of its mean size), with the right sign in 40 of the 53 changes of 10 kJ/mol or more.", "On 29, the kelvins at which a measured pressure is reached were off by 8%, 12%, 8% and 12%, in that order of methods, and the pressures by a mean 1.0, 1.6, 1.0 and 1.7 powers of ten. For the 16 metal-organics, hypothetical packings included, log10 of the calculated pressure over the measured one averaged +1.2, +1.9, +0.1 and +2.4, and 9 M(acac)3's entropies of sublimation were 12 to 20% too high, which r²SCAN+rVV10's high enthalpies offset.", "Hypothetical packings were off by 24% in 25 enthalpies and 15% in 6 temperatures, in rev-vdW-DF2. The worst temperature, ZrBr4's, was off by -44%.", "A second DFT program, our DFT code, repeated 44 early crystals' static energies on the same structures. It differed by a mean 1.5% in r²SCAN+rVV10, but was always lower in rev-vdW-DF2: by 4 to 7% for compounds with carbon, and by up to 18% for halides.", "In small crystals, 680 eV (six tested) or finer grids (five) moved the static energies by 0.6% at most. Another 3 Å on the least vacuum and the mesh's least repeat (eleven) moved them by up to 0.3%, or 2% in SbI3. A larger cell for the vibrations moved six crystals' entropies by up to 1.6%, and their lowest optical modes by up to 7%, but in 39 whose first cell had forces of over 0.04 eV/Å it moved the entropy by up to 6%, and in 17 of those a low mode by 10 to 58%. ", "For a random 30 early molecules of over 35 atoms, a longer search of the gas's shapes, from another seed, gained at most 0.6 kJ/mol (0.3% of the static energy). "], "spin": {"net_unpaired_electrons": "0", "about": "No other spin of the crystal's own molecule was calculated. The monomer's spin was chosen separately."}, "sublimation": [{"change": "In2(C6H14NO)2(Me)4, crystal → In2(C6H14NO)2(Me)4, gas", "static_energy_kJ_per_mol": {"rev-vdW-DF2": 137.5, "r²SCAN-D4": 128.3, "r²SCAN+rVV10": 146.7, "PBE0-D4": 121.2, "range": "25.5 kJ/mol, 19% of their mean size"}, "enthalpy_at_298_K_kJ_per_mol_guessed_as_2RT_less": {"rev-vdW-DF2": 132.5, "r²SCAN-D4": 123.3, "r²SCAN+rVV10": 141.7, "PBE0-D4": 116.3, "range": "25.4 kJ/mol, 20% of their mean size"}}, {"change": "1/2 In2(C6H14NO)2(Me)4, crystal → InC8H20NO (the monomer), gas", "static_energy_kJ_per_mol": {"rev-vdW-DF2": 133.0, "r²SCAN-D4": 135.3, "r²SCAN+rVV10": 146.9, "PBE0-D4": 128.7, "range": "18.2 kJ/mol, 13% of their mean size"}, "enthalpy_at_298_K_kJ_per_mol_guessed_as_2RT_less": {"rev-vdW-DF2": 128.1, "r²SCAN-D4": 130.4, "r²SCAN+rVV10": 141.9, "PBE0-D4": 123.8, "range": "18.1 kJ/mol, 14% of their mean size"}}], "parts_of_the_first_static_energy_kJ_per_mol": {"parting_the_rigid_molecules_in_rev-vdW-DF2": 145.5, "their_relaxing_in_the_gas_in_rev-vdW-DF2": -8.1, "the_D4_term_of_r²SCAN-D4": 79.6, "the_D4_term_of_PBE0-D4": 126.8}, "in_rev-vdW-DF2": {"mean_bonds_Å": {"relaxed_crystal": {"In–O": 2.236, "In–C": 2.182, "In–N": 2.495}, "gas": {"In–O": 2.237, "In–C": 2.176, "In–N": 2.563}}, "crystal": {"density_g_per_cm3": 1.554, "short_contacts_between_molecules_Å": {"C···H": 2.4, "H···H": 2.14, "N···C": 3.33, "In···C": 4.29}, "space_group": "P2_1/c", "hall_symbol": "-P 2ybc", "cell_Å_and_degrees": [8.22, 12.349, 11.813, 90.0, 111.479, 90.0], "fractional_sites": "In 0.9302 0.9574 0.6183; O 0.1631 0.9674 0.5732; N 0.1452 0.8773 0.8080; C 0.4197 0.8072 0.7117; C 0.6025 0.9616 0.8291; C 0.3272 0.0011 0.6566; C 0.4153 0.9212 0.7619; C 0.0706 0.8750 0.9034; C 0.3239 0.9215 0.8544; C 0.7940 0.8026 0.5664; C 0.8969 0.1088 0.7019; H 0.2874 0.7783 0.6568; H 0.4812 0.7489 0.7860; H 0.4960 0.8074 0.6519; H 0.6766 0.9610 0.7680; H 0.6716 0.9097 0.9082; H 0.6031 0.0454 0.8620; H 0.3186 0.0815 0.6973; H 0.4183 0.0119 0.6070; H 0.1520 0.8276 0.9839; H 0.9389 0.8392 0.8674; H 0.0596 0.9584 0.9328; H 0.4058 0.8755 0.9368; H 0.3161 0.0058 0.8841; H 0.6591 0.8152 0.5023; H 0.7900 0.7577 0.6458; H 0.8641 0.7531 0.5214; H 0.7659 0.1404 0.6483; H 0.9970 0.1640 0.6938; H 0.9117 0.1021 0.7980; H 0.1500 0.7987 0.7804"}, "gas": {"In2(C6H14NO)2(Me)4": {"search": "The learned potential OrbMol-v2 relaxed 24 shaken starts, with any groups turned, and no other isomer tried. DFT relaxed the shape that it has in the crystal's start, and the potential's lowest. They ended within 0.3 kJ/mol.", "ligand_atoms_at_bonding_distance": "In has 2 C and 1 N and 2 O (×2)", "dipole_D": 0.0, "structure_Å": "In -1.130 0.885 1.019; In 1.130 -0.885 -1.019; O 0.991 0.810 0.523; O -0.991 -0.810 -0.523; N -0.168 2.605 2.658; N 0.168 -2.605 -2.658; C 2.735 1.840 2.613; C 3.117 3.860 1.170; C -2.735 -1.840 -2.613; C -3.117 -3.860 -1.170; C 1.754 1.974 0.295; C -1.754 -1.974 -0.295; C 2.109 2.773 1.571; C -2.109 -2.773 -1.571; C -1.262 3.351 3.289; C 1.262 -3.351 -3.289; C 0.879 3.498 2.143; C -0.879 -3.498 -2.143; C -1.487 -0.404 2.739; C -2.091 2.377 -0.234; C 1.487 0.404 -2.739; C 2.091 -2.377 0.234; H 2.085 0.977 2.823; H 2.946 2.376 3.554; H 3.688 1.434 2.236; H 4.031 3.406 0.757; H 3.406 4.474 2.038; H 2.696 4.532 0.404; H -2.085 -0.977 -2.823; H -2.946 -2.376 -3.554; H -3.688 -1.434 -2.236; H -4.031 -3.406 -0.757; H -3.406 -4.474 -2.038; H -2.696 -4.532 -0.404; H 1.246 2.667 -0.415; H 2.715 1.688 -0.185; H -1.246 -2.667 0.415; H -2.715 -1.688 0.185; H -0.910 4.020 4.099; H -2.000 2.649 3.703; H -1.763 3.968 2.528; H 0.910 -4.020 -4.099; H 2.000 -2.649 -3.703; H 1.763 -3.968 -2.528; H 1.214 4.198 2.942; H 0.422 4.118 1.349; H -1.214 -4.198 -2.942; H -0.422 -4.118 -1.349; H -2.353 -1.062 2.587; H -1.652 0.173 3.661; H -0.592 -1.033 2.871; H -2.644 1.865 -1.033; H -1.321 3.013 -0.696; H -2.787 3.017 0.326; H 2.353 1.062 -2.587; H 1.652 -0.173 -3.661; H 0.592 1.033 -2.871; H 2.644 -1.865 1.033; H 1.321 -3.013 0.696; H 2.787 -3.017 -0.326; H 0.245 1.967 3.345; H -0.245 -1.967 -3.345"}, "InC8H20NO (the monomer)": {"search": "The learned potential OrbMol-v2 relaxed 32 shaken starts, with its groups turned and its ligands swung about the metal. DFT relaxed the shape that it has in the crystal's start, and the potential's lowest. They ended within 0.3 kJ/mol.", "net_unpaired_electrons": 0, "ligand_atoms_at_bonding_distance": "In has 2 C and 1 N and 1 O", "dipole_D": 4.24, "structure_Å": "In 0.605 0.364 -0.933; O -1.439 0.540 -0.605; N 0.695 -0.102 1.414; C -2.108 0.561 2.261; C -2.640 -1.883 2.036; C -2.082 -0.548 -0.005; C -1.774 -0.732 1.509; C 2.038 -0.454 1.902; C -0.308 -1.141 1.752; C 1.435 2.364 -1.039; C 1.143 -1.596 -1.713; H -1.627 1.432 1.789; H -1.810 0.504 3.323; H -3.193 0.747 2.226; H -3.706 -1.666 1.873; H -2.487 -2.039 3.117; H -2.405 -2.828 1.519; H -1.850 -1.519 -0.507; H -3.182 -0.410 -0.094; H 2.044 -0.658 2.988; H 2.738 0.365 1.685; H 2.386 -1.358 1.380; H -0.189 -1.424 2.820; H -0.068 -2.036 1.151; H 1.723 2.622 -2.067; H 2.326 2.452 -0.401; H 0.672 3.075 -0.694; H 1.429 -1.520 -2.771; H 0.288 -2.281 -1.628; H 1.995 -2.018 -1.159; H 0.400 0.781 1.844"}}}, "run_times": ["r²SCAN single point on a molecule, to choose its spin, in VASP, 2 runs (31 to 62 atoms): 56 to 87 s each on 16 vCPUs (AMD EPYC, Intel Xeon).", "rev-vdW-DF2 relaxation of a crystal and its cell in VASP (124 atoms): 778 s on 16 vCPUs (AMD EPYC).", "single points on a crystal, up to r²SCAN+rVV10, in VASP (124 atoms): 459 s on 16 vCPUs (AMD EPYC).", "single points on a crystal, up to PBE0, in VASP (124 atoms): 3,097 s on 16 vCPUs (AMD EPYC).", "rev-vdW-DF2 single point on a molecule in its crystal's shape, in VASP (62 atoms): 122 s on 16 vCPUs (AMD EPYC).", "a search of a molecule's shapes, with the learned potential OrbMol-v2, 3 runs (31 to 62 atoms): 78 to 114 s each on 8 vCPUs (AMD EPYC, Intel Xeon).", "rev-vdW-DF2 relaxation of a molecule in VASP, 4 runs (31 to 62 atoms): 364 to 1,546 s each on 16 vCPUs (AMD EPYC).", "single points on a molecule, up to r²SCAN+rVV10, in VASP, 2 runs (31 to 62 atoms): 341 to 532 s each on 16 vCPUs (AMD EPYC).", "single points on a molecule, up to PBE0, in VASP, 2 runs (31 to 62 atoms): 149 to 637 s each on 16 vCPUs (AMD EPYC)."]}